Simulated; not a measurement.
{"formula": "Zr2AuO", "space_group": "Cmcm", "property": "orbital make-up of the electronic states", "method": {"name": "r²SCAN, with Löwdin's projections of the states", "program": "our DFT code", "known_error": "In our tests on 61 crystals, our DFT code and VASP agreed within 0.05 eV on a centre and 1 point on a share nine times in ten, but another choice of orbitals often changes a share by 10 to 60% of itself, and typically moves a centre by 0.1 eV, or by 0.3 for an early metal's d and 0.7 for a metal's p."}, "notes": ["Our DFT code projects the states on free atoms' orbitals, made orthogonal by Löwdin's method, and our own script averages over energy, so counts and shares are approximate.", "A shell's centre is the mean energy of the middle 80% of its filled states, over all its element's atoms, and its marks are the means around their 10% and 90% points. Its count includes its share of the bonds, so a formally empty shell has one too.", "What a shell has below the lowest energy that is counted, as in the 2s bands of N, O and F, is left out, so its count can be short.", "Energies are from the Fermi level, and states are counted down to −12 eV. A shell may have gaps between its marks, so its centre is a mean and needn't be a level. Weight in a distant band can pull a mark far out, and the centre too.", "Densities of states are of both spins, and are converged to about 5%, except beside narrow peaks and in dips. Those at the Fermi level are averaged over about 0.1 eV, so beside a steep edge they take in its tail.", "The rest of the states lies in shells that aren't named, such as most elements' outer s, or in no orbital, as between the atoms. Most metals' empty p shells aren't projected on, so their neighbours' counts and shares take in part of that weight.", "These states are calculated without spin–orbit coupling, which would split Au 5d."], "structure": {"cell": {"a": 3.3, "b": 17.307, "c": 4.477}, "sites": [["Zr", "4c", 0, 0.1023, 0.25], ["Zr", "4c", 0, 0.2907, 0.25], ["Au", "4c", 0, 0.4533, 0.25], ["O", "4c", 0, 0.6964, 0.25]], "relaxed_in": "r²SCAN", "starting_structure": "a calculated one from the Open Quantum Materials Database"}, "values": {"filled_shells": {"Zr 4d": {"electrons_per_atom": 2.9, "centre_eV": -2.84, "lower_mark_eV": -7.5, "upper_mark_eV": -0.4}, "Au 5d": {"electrons_per_atom": 9.5, "centre_eV": -5.33, "lower_mark_eV": -6.5, "upper_mark_eV": -4.0}, "O 2p": {"electrons_per_atom": 4.8, "centre_eV": -7.4, "lower_mark_eV": -8.2, "upper_mark_eV": -5.8}}, "states_at_the_fermi_level_per_eV_per_atom": 0.53, "mean_states_per_eV_per_atom_in_ranges_from_the_fermi_level": {"−1.5 to 0 eV": 0.53, "−0.3 to 0 eV": 0.53, "0 to 0.3 eV": 0.49, "0 to 1.5 eV": 0.6}, "shares_at_the_fermi_level_percent": {"Zr 4d": 78, "O 2p": 5, "Au 5d": 5, "the rest": 13}, "states_at_the_fermi_level_per_eV_per_atom_of_its_element": {"Zr 4d": 0.82, "Au 5d": 0.096, "O 2p": 0.1}}, "ground_state": {"method": "r²SCAN", "program": "our DFT code", "energy_above_hull_meV_per_atom": 115, "magnetic_order": "none"}, "notes_on_the_results": {"notes": ["Within 1.5 eV of the Fermi level the density of states, per eV and atom and averaged over about 0.1 eV, is highest (0.77) at +0.55 eV. Within 1.5 eV of the Fermi level it is lowest (0.26) at −0.55 eV."]}, "run_times": {"this_property": ["Our DFT code, r²SCAN single point with density of states (8 atoms, 968 k-points, 6,000-point k-mesh for the density of states): 23 s on 16 vCPUs (AMD EPYC)."]}}